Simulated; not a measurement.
{"material": "amorphous Nb₀.₈Ge₀.₂O₂.₄ on 4H-SiC", "family": "amorphous insulators on GaN and silicon carbide", "design": {"channel": "4H-SiC", "host": "Nb", "guest": "Ge", "share": 0.2, "nitrogen": 0}, "what": "one periodic stack of amorphous Nb₀.₈Ge₀.₂O₂.₄ and 4H-SiC(0001), with two interfaces", "formula": "Nb24C120Ge6H24O84Si120", "method": "Quenched from the melt with the learned potential PET-MAD, and partly relaxed in r²SCAN with the channel's inner planes held. The barriers use this stack's line-up, HSE06 edges for the channel, and dielectric-dependent PBE0 edges for the vibrating glass. The channel is two mirrored halves, whose backs are capped with hydrogen and face each other across a gap.", "check_against_measurements": {"summary": "Barriers for holes were compared with 18 photoemission values from three groups, mostly of simple oxides on GaN. A change of insulator within one group's values was 0.63 eV off, against 1.03 eV for predicting no change, but among the metal oxides alone it was hardly better than predicting no change. Barriers for electrons failed the same check (1.6 eV off, no better than no change), and oxynitrides, the interface's own dipole and the other properties are unchecked.", "properties": {"barrier for holes": {"bar": "missed, with an error in a change of 0.63 eV, where 0.5 was allowed and predicting no change gives 1.03", "least_change_taken_as_resolved": "0.65 eV"}}, "failed": {"barrier for electrons": "an error in a change of 1.63 eV, against a bar of 0.50 and 1.60 for predicting no change"}}, "known_limit": "Against 12 measured cases on GaN and SiC, ten of this method's conduction edges were within about 0.8 eV, as often high as low. MgO's was about 3 eV too low, and that of an oxide of Al and Ti 1.5 eV too high. So a change in the barrier for electrons between insulators was no better than predicting none.", "caveats": ["By our own rule, a cell is partly crystallised if its cations' strongest Bragg peak is over half a perfect crystal's. Glassy ones have 0.15 to 0.4 of it, and some lie between.", "The hybrid's gaps of these glasses can miss those of real films by about 2 eV either way. Silica's is 9.9 eV against a measured 8.9 (Afanas'ev and Stesmans, 2000), and MgO's barriers on GaN are 2.3 eV for holes and 0.1 for electrons, against a measured 1.2 and 2.8 (Supardan and colleagues, 2019)."], "quench_ps": 14.1, "partly_crystallised": false, "strongest_bragg_peak_of_the_cations": 0.388, "barriers_ev": {"electrons": -0.263, "holes": 2.751}, "r2scan_gap_at_one_k_point_ev": 1.523, "largest_force_left_ev_angstrom": 0.374, "structure_from_learned_potential": {"lattice_angstrom": [[9.228, 5.328, 0.0], [-9.228, 5.328, 0.0], [0.0, 0.0, 48.351]], "sites_fractional": [["Si", 0.0001, 0.4967, 0.5677], ["Si", 0.1622, 0.8295, 0.5682], ["Si", 0.9985, 0.9959, 0.5697], ["Si", 0.1672, 0.3351, 0.5673], ["Si", 0.3342, 0.6635, 0.565], ["Si", 0.3308, 0.1615, 0.5678], ["Si", 0.4989, 0.4938, 0.5653], ["Si", 0.6651, 0.828, 0.5654], ["Si", 0.4998, 0.9953, 0.5661], ["Si", 0.6667, 0.3216, 0.569], ["Si", 0.8346, 0.6599, 0.5673], ["Si", 0.8334, 0.1633, 0.5662], ["C", 0.1659, 0.6643, 0.5544], ["C", 0.3312, 0.9948, 0.5545], ["C", 0.165, 0.1653, 0.5551], ["C", 0.3333, 0.4971, 0.5526], ["C", 0.4992, 0.8299, 0.5528], ["C", 0.5007, 0.3269, 0.5549], ["C", 0.6682, 0.6618, 0.5536], ["C", 0.8335, 0.9962, 0.5545], ["C", 0.666, 0.1603, 0.553], ["C", 0.8319, 0.4924, 0.5546], ["C", 0.9979, 0.8301, 0.5542], ["C", 0.9995, 0.3314, 0.5541], ["Si", 0.1661, 0.6665, 0.515], ["Si", 0.3325, 0.999, 0.5152], ["Si", 0.1661, 0.1663, 0.5156], ["Si", 0.333, 0.4991, 0.5142], ["Si", 0.4999, 0.8331, 0.5142], ["Si", 0.5002, 0.3318, 0.5154], ["Si", 0.6675, 0.666, 0.5147], ["Si", 0.8339, 0.9994, 0.5151], ["Si", 0.6665, 0.1659, 0.5146], ["Si", 0.8329, 0.4983, 0.5154], ["Si", 0.9996, 0.8331, 0.5153], ["Si", 0.9998, 0.3332, 0.515], ["C", 0.1667, 0.5, 0.5018], ["C", 0.3333, 0.8333, 0.5018], ["C", 0.1667, 1.0, 0.5018], ["C", 0.3333, 0.3333, 0.5018], ["C", 0.5, 0.6667, 0.5018], ["C", 0.5, 0.1667, 0.5018], ["C", 0.6667, 0.5, 0.5018], ["C", 0.8333, 0.8333, 0.5018], ["C", 0.6667, 1.0, 0.5018], ["C", 0.8333, 0.3333, 0.5018], ["C", 0.0, 0.6667, 0.5018], ["C", 0.0, 0.1667, 0.5018], ["Si", 0.1667, 0.5, 0.4626], ["Si", 0.3333, 0.8333, 0.4626], ["Si", 0.1667, 1.0, 0.4626], ["Si", 0.3333, 0.3333, 0.4626], ["Si", 0.5, 0.6667, 0.4626], ["Si", 0.5, 0.1667, 0.4626], ["Si", 0.6667, 0.5, 0.4626], ["Si", 0.8333, 0.8333, 0.4626], ["Si", 0.6667, 1.0, 0.4626], ["Si", 0.8333, 0.3333, 0.4626], ["Si", 0.0, 0.6667, 0.4626], ["Si", 0.0, 0.1667, 0.4626], ["C", 0.1667, 0.6667, 0.4496], ["C", 0.3333, 0.0, 0.4496], ["C", 0.1667, 0.1667, 0.4496], ["C", 0.3333, 0.5, 0.4496], ["C", 0.5, 0.8333, 0.4496], ["C", 0.5, 0.3333, 0.4496], ["C", 0.6667, 0.6667, 0.4496], ["C", 0.8333, 0.0, 0.4496], ["C", 0.6667, 0.1667, 0.4496], ["C", 0.8333, 0.5, 0.4496], ["C", 0.0, 0.8333, 0.4496], ["C", 0.0, 0.3333, 0.4496], ["Si", 0.1667, 0.6667, 0.4105], ["Si", 0.3333, 0.0, 0.4105], ["Si", 0.1667, 0.1667, 0.4105], ["Si", 0.3333, 0.5, 0.4105], ["Si", 0.5, 0.8333, 0.4105], ["Si", 0.5, 0.3333, 0.4105], ["Si", 0.6667, 0.6667, 0.4105], ["Si", 0.8333, 0.0, 0.4105], ["Si", 0.6667, 0.1667, 0.4105], ["Si", 0.8333, 0.5, 0.4105], ["Si", 0.0, 0.8333, 0.4105], ["Si", 0.0, 0.3333, 0.4105], ["C", 1.0, 0.5, 0.3976], ["C", 0.1667, 0.8333, 0.3976], ["C", 0.0, 0.0, 0.3976], ["C", 0.1667, 0.3333, 0.3976], ["C", 0.3333, 0.6667, 0.3976], ["C", 0.3333, 0.1667, 0.3976], ["C", 0.5, 0.5, 0.3976], ["C", 0.6667, 0.8333, 0.3976], ["C", 0.5, 1.0, 0.3976], ["C", 0.6667, 0.3333, 0.3976], ["C", 0.8333, 0.6667, 0.3976], ["C", 0.8333, 0.1667, 0.3976], ["Si", 1.0, 0.5, 0.3585], ["Si", 0.1667, 0.8333, 0.3585], ["Si", 0.0, 0.0, 0.3585], ["Si", 0.1667, 0.3333, 0.3585], ["Si", 0.3333, 0.6667, 0.3585], ["Si", 0.3333, 0.1667, 0.3585], ["Si", 0.5, 0.5, 0.3585], ["Si", 0.6667, 0.8333, 0.3585], ["Si", 0.5, 1.0, 0.3585], ["Si", 0.6667, 0.3333, 0.3585], ["Si", 0.8333, 0.6667, 0.3585], ["Si", 0.8333, 0.1667, 0.3585], ["C", 0.1667, 0.6667, 0.3454], ["C", 0.3333, 0.0, 0.3454], ["C", 0.1667, 0.1667, 0.3454], ["C", 0.3333, 0.5, 0.3454], ["C", 0.5, 0.8333, 0.3454], ["C", 0.5, 0.3333, 0.3454], ["C", 0.6667, 0.6667, 0.3454], ["C", 0.8333, 0.0, 0.3454], ["C", 0.6667, 0.1667, 0.3454], ["C", 0.8333, 0.5, 0.3454], ["C", 0.0, 0.8333, 0.3454], ["C", 0.0, 0.3333, 0.3454], ["H", 0.1667, 0.6667, 0.3233], ["H", 0.3333, 0.0, 0.3233], ["H", 0.1667, 0.1667, 0.3233], ["H", 0.3333, 0.5, 0.3233], ["H", 0.5, 0.8333, 0.3233], ["H", 0.5, 0.3333, 0.3233], ["H", 0.6667, 0.6667, 0.3233], ["H", 0.8333, 0.0, 0.3233], ["H", 0.6667, 0.1667, 0.3233], ["H", 0.8333, 0.5, 0.3233], ["H", 0.0, 0.8333, 0.3233], ["H", 0.0, 0.3333, 0.3233], ["Si", 0.0026, 0.5037, 0.9999], ["Si", 0.1655, 0.8377, 0.0004], ["Si", 0.0016, 0.0083, 0.0006], ["Si", 0.1678, 0.3328, 0.9997], ["Si", 0.3365, 0.6678, 0.9992], ["Si", 0.3354, 0.1702, 0.9994], ["Si", 0.502, 0.5035, 0.9999], ["Si", 0.6705, 0.8389, 0.9969], ["Si", 0.504, 0.0056, 0.0003], ["Si", 0.6658, 0.3375, 0.0018], ["Si", 0.8342, 0.6673, 0.9999], ["Si", 0.8305, 0.1724, 0.9999], ["C", 0.1694, 0.6705, 0.0123], ["C", 0.3339, 0.0023, 0.0124], ["C", 0.1704, 0.1698, 0.0138], ["C", 0.3343, 0.5013, 0.0128], ["C", 0.5027, 0.8357, 0.0118], ["C", 0.4994, 0.3367, 0.0135], ["C", 0.6692, 0.6713, 0.012], ["C", 0.8318, 0.0044, 0.0124], ["C", 0.6665, 0.1716, 0.0143], ["C", 0.836, 0.5026, 0.0134], ["C", 0.9986, 0.8365, 0.0128], ["C", 0.0016, 0.3368, 0.0123], ["Si", 0.1674, 0.6673, 0.0518], ["Si", 0.3333, 0.0005, 0.0518], ["Si", 0.1677, 0.1674, 0.0522], ["Si", 0.3336, 0.5, 0.0518], ["Si", 0.5009, 0.8336, 0.0513], ["Si", 0.4993, 0.3337, 0.0522], ["Si", 0.6672, 0.6681, 0.0515], ["Si", 0.8323, 0.0003, 0.0516], ["Si", 0.6667, 0.1673, 0.0525], ["Si", 0.834, 0.5004, 0.0523], ["Si", 0.9995, 0.8338, 0.0519], ["Si", 0.0002, 0.3338, 0.0517], ["C", 0.1667, 0.5, 0.065], ["C", 0.3333, 0.8333, 0.065], ["C", 0.1667, 1.0, 0.065], ["C", 0.3333, 0.3333, 0.065], ["C", 0.5, 0.6667, 0.065], ["C", 0.5, 0.1667, 0.065], ["C", 0.6667, 0.5, 0.065], ["C", 0.8333, 0.8333, 0.065], ["C", 0.6667, 1.0, 0.065], ["C", 0.8333, 0.3333, 0.065], ["C", 0.0, 0.6667, 0.065], ["C", 0.0, 0.1667, 0.065], ["Si", 0.1667, 0.5, 0.1041], ["Si", 0.3333, 0.8333, 0.1041], ["Si", 0.1667, 1.0, 0.1041], ["Si", 0.3333, 0.3333, 0.1041], ["Si", 0.5, 0.6667, 0.1041], ["Si", 0.5, 0.1667, 0.1041], ["Si", 0.6667, 0.5, 0.1041], ["Si", 0.8333, 0.8333, 0.1041], ["Si", 0.6667, 1.0, 0.1041], ["Si", 0.8333, 0.3333, 0.1041], ["Si", 0.0, 0.6667, 0.1041], ["Si", 0.0, 0.1667, 0.1041], ["C", 0.1667, 0.6667, 0.1172], ["C", 0.3333, 0.0, 0.1172], ["C", 0.1667, 0.1667, 0.1172], ["C", 0.3333, 0.5, 0.1172], ["C", 0.5, 0.8333, 0.1172], ["C", 0.5, 0.3333, 0.1172], ["C", 0.6667, 0.6667, 0.1172], ["C", 0.8333, 0.0, 0.1172], ["C", 0.6667, 0.1667, 0.1172], ["C", 0.8333, 0.5, 0.1172], ["C", 0.0, 0.8333, 0.1172], ["C", 0.0, 0.3333, 0.1172], ["Si", 0.1667, 0.6667, 0.1562], ["Si", 0.3333, 0.0, 0.1562], ["Si", 0.1667, 0.1667, 0.1562], ["Si", 0.3333, 0.5, 0.1562], ["Si", 0.5, 0.8333, 0.1562], ["Si", 0.5, 0.3333, 0.1562], ["Si", 0.6667, 0.6667, 0.1562], ["Si", 0.8333, 0.0, 0.1562], ["Si", 0.6667, 0.1667, 0.1562], ["Si", 0.8333, 0.5, 0.1562], ["Si", 0.0, 0.8333, 0.1562], ["Si", 0.0, 0.3333, 0.1562], ["C", 1.0, 0.5, 0.1691], ["C", 0.1667, 0.8333, 0.1691], ["C", 0.0, 0.0, 0.1691], ["C", 0.1667, 0.3333, 0.1691], ["C", 0.3333, 0.6667, 0.1691], ["C", 0.3333, 0.1667, 0.1691], ["C", 0.5, 0.5, 0.1691], ["C", 0.6667, 0.8333, 0.1691], ["C", 0.5, 1.0, 0.1691], ["C", 0.6667, 0.3333, 0.1691], ["C", 0.8333, 0.6667, 0.1691], ["C", 0.8333, 0.1667, 0.1691], ["Si", 1.0, 0.5, 0.2083], ["Si", 0.1667, 0.8333, 0.2083], ["Si", 0.0, 0.0, 0.2083], ["Si", 0.1667, 0.3333, 0.2083], ["Si", 0.3333, 0.6667, 0.2083], ["Si", 0.3333, 0.1667, 0.2083], ["Si", 0.5, 0.5, 0.2083], ["Si", 0.6667, 0.8333, 0.2083], ["Si", 0.5, 1.0, 0.2083], ["Si", 0.6667, 0.3333, 0.2083], ["Si", 0.8333, 0.6667, 0.2083], ["Si", 0.8333, 0.1667, 0.2083], ["C", 0.1667, 0.6667, 0.2213], ["C", 0.3333, 0.0, 0.2213], ["C", 0.1667, 0.1667, 0.2213], ["C", 0.3333, 0.5, 0.2213], ["C", 0.5, 0.8333, 0.2213], ["C", 0.5, 0.3333, 0.2213], ["C", 0.6667, 0.6667, 0.2213], ["C", 0.8333, 0.0, 0.2213], ["C", 0.6667, 0.1667, 0.2213], ["C", 0.8333, 0.5, 0.2213], ["C", 0.0, 0.8333, 0.2213], ["C", 0.0, 0.3333, 0.2213], ["H", 0.1667, 0.6667, 0.2435], ["H", 0.3333, 0.0, 0.2435], ["H", 0.1667, 0.1667, 0.2435], ["H", 0.3333, 0.5, 0.2435], ["H", 0.5, 0.8333, 0.2435], ["H", 0.5, 0.3333, 0.2435], ["H", 0.6667, 0.6667, 0.2435], ["H", 0.8333, 0.0, 0.2435], ["H", 0.6667, 0.1667, 0.2435], ["H", 0.8333, 0.5, 0.2435], ["H", 0.0, 0.8333, 0.2435], ["H", 0.0, 0.3333, 0.2435], ["O", 0.1338, 0.8381, 0.7582], ["O", 0.4586, 0.7574, 0.9112], ["O", 0.67, 0.2886, 0.6017], ["O", 0.0011, 0.9922, 0.603], ["Nb", 0.4304, 0.5945, 0.9367], ["O", 0.4912, 0.4973, 0.5989], ["O", 0.3899, 0.5888, 0.6444], ["O", 0.0419, 0.9383, 0.8679], ["Nb", 0.0838, 0.1725, 0.937], ["Nb", 0.1872, 0.5101, 0.6283], ["Nb", 0.6915, 0.9198, 0.8458], ["O", 0.5035, 0.9916, 0.7501], ["O", 0.4213, 0.8906, 0.7025], ["Ge", 0.439, 0.0463, 0.72], ["Nb", 0.9053, 0.1369, 0.7112], ["O", 0.7359, 0.3416, 0.9219], ["O", 0.8539, 0.2485, 0.6916], ["O", 0.3782, 0.3915, 0.6794], ["O", 0.4392, 0.944, 0.8065], ["O", 0.7099, 0.9452, 0.775], ["O", 0.1417, 0.6438, 0.6439], ["O", 0.6742, 0.8403, 0.9628], ["O", 0.1003, 0.4694, 0.7569], ["O", 0.1134, 0.2371, 0.7073], ["Nb", 0.6696, 0.1164, 0.6236], ["O", 0.4682, 0.0907, 0.9201], ["O", 0.2015, 0.6833, 0.7902], ["O", 0.9213, 0.9402, 0.9233], ["O", 0.0171, 0.5109, 0.6021], ["O", 0.0075, 0.1218, 0.7966], ["O", 0.505, 0.3678, 0.9211], ["O", 0.2191, 0.1436, 0.9148], ["Nb", 0.7349, 0.8669, 0.9214], ["O", 0.8305, 0.1634, 0.6005], ["O", 0.8884, 0.2093, 0.7458], ["O", 0.7467, 0.7653, 0.6837], ["O", 0.6486, 0.8137, 0.599], ["O", 0.5112, 0.5104, 0.9659], ["O", 0.6387, 0.6525, 0.9217], ["Nb", 0.7316, 0.3501, 0.6851], ["O", 0.5768, 0.2105, 0.7085], ["O", 0.857, 0.7424, 0.7761], ["Nb", 0.3151, 0.7658, 0.8261], ["Nb", 0.1655, 0.9649, 0.8434], ["O", 0.2931, 0.4509, 0.9197], ["O", 0.7529, 0.9048, 0.8802], ["O", 0.3718, 0.6363, 0.8135], ["O", 0.2756, 0.0472, 0.719], ["O", 0.2676, 0.1372, 0.7718], ["O", 0.3474, 0.6605, 0.5993], ["O", 0.8373, 0.648, 0.9659], ["O", 0.7141, 0.9498, 0.7182], ["O", 0.3378, 0.1726, 0.9657], ["O", 0.3103, 0.979, 0.6481], ["Nb", 0.0316, 0.6742, 0.9417], ["O", 0.0377, 0.9069, 0.8081], ["O", 0.8747, 0.6121, 0.9177], ["O", 0.716, 0.0795, 0.8241], ["Nb", 0.8898, 0.3868, 0.7561], ["O", 0.1697, 0.3677, 0.6006], ["Ge", 0.1578, 0.0083, 0.7472], ["Nb", 0.276, 0.5574, 0.7774], ["O", 0.01, 0.5249, 0.9651], ["O", 0.7595, 0.8396, 0.8205], ["O", 0.8605, 0.5048, 0.6562], ["O", 0.4278, 0.684, 0.7544], ["O", 0.9811, 0.222, 0.9177], ["O", 0.9864, 0.9936, 0.7467], ["O", 0.8447, 0.6422, 0.601], ["Nb", 0.8769, 0.9221, 0.7853], ["O", 0.1436, 0.8299, 0.9663], ["O", 0.2387, 0.649, 0.8637], ["O", 0.4945, 0.8353, 0.8533], ["O", 0.4891, 0.6665, 0.7014], ["O", 0.9136, 0.5302, 0.7838], ["O", 0.3408, 0.6525, 0.9655], ["Nb", 0.5223, 0.8224, 0.7239], ["O", 0.1749, 0.1411, 0.6527], ["O", 0.1813, 0.7384, 0.9147], ["O", 0.3203, 0.1436, 0.6012], ["O", 0.6899, 0.0265, 0.9194], ["Ge", 0.1977, 0.2023, 0.7975], ["O", 0.841, 0.4373, 0.724], ["Nb", 0.6628, 0.1548, 0.9394], ["O", 0.9217, 0.0339, 0.6767], ["Nb", 0.621, 0.0515, 0.7871], ["O", 0.1465, 0.826, 0.6021], ["O", 0.7055, 0.9783, 0.643], ["O", 0.6463, 0.6664, 0.6402], ["Ge", 0.5115, 0.6539, 0.6152], ["O", 0.9798, 0.8231, 0.6457], ["Nb", 0.6892, 0.4832, 0.9367], ["Nb", 0.9704, 0.6462, 0.6304], ["O", 0.6485, 0.4765, 0.6863], ["O", 0.314, 0.9287, 0.863], ["Nb", 0.55, 0.5725, 0.6751], ["O", 0.1247, 0.7638, 0.828], ["O", 0.2495, 0.1625, 0.8294], ["O", 0.7105, 0.2456, 0.7779], ["O", 0.6588, 0.3446, 0.968], ["Ge", 0.3817, 0.1842, 0.9299], ["Nb", 0.3314, 0.7925, 0.8882], ["Nb", 0.192, 0.0078, 0.6286], ["O", 0.271, 0.3844, 0.788], ["Ge", 0.1936, 0.2768, 0.6743], ["O", 0.1235, 0.3757, 0.657], ["Nb", 0.0311, 0.7325, 0.7894], ["Nb", 0.823, 0.8806, 0.6539], ["O", 0.657, 0.2201, 0.6554], ["O", 0.5232, 0.0264, 0.9673], ["O", 0.164, 0.3215, 0.9664], ["O", 0.5125, 0.9943, 0.6005], ["O", 0.8133, 0.1862, 0.9667], ["O", 0.0082, 0.0318, 0.968]]}, "structure_after_r2scan": {"lattice_angstrom": [[9.228, 5.328, 0.0], [-9.228, 5.328, 0.0], [0.0, 0.0, 48.351]], "sites_fractional": [["Si", 0.0015, 0.4986, 0.5677], ["Si", 0.163, 0.8317, 0.5681], ["Si", 0.9999, 0.9983, 0.5693], ["Si", 0.1678, 0.3366, 0.5673], ["Si", 0.3356, 0.6652, 0.565], ["Si", 0.3318, 0.1637, 0.5675], ["Si", 0.5003, 0.4961, 0.5655], ["Si", 0.6666, 0.8302, 0.5653], ["Si", 0.5008, 0.997, 0.5661], ["Si", 0.6676, 0.3241, 0.5684], ["Si", 0.8355, 0.6619, 0.567], ["Si", 0.8343, 0.1649, 0.5659], ["C", 0.1673, 0.6663, 0.5547], ["C", 0.3324, 0.9967, 0.5547], ["C", 0.1664, 0.1673, 0.555], ["C", 0.3344, 0.4985, 0.5528], ["C", 0.5002, 0.8317, 0.553], ["C", 0.5015, 0.3289, 0.555], ["C", 0.6692, 0.6637, 0.5536], ["C", 0.8344, 0.9981, 0.5544], ["C", 0.6667, 0.162, 0.553], ["C", 0.8329, 0.4942, 0.5547], ["C", 0.9989, 0.8318, 0.5542], ["C", 0.0002, 0.3328, 0.5541], ["Si", 0.1664, 0.6668, 0.5151], ["Si", 0.3327, 0.9991, 0.5152], ["Si", 0.1663, 0.1668, 0.5155], ["Si", 0.3331, 0.4993, 0.5143], ["Si", 0.4999, 0.8333, 0.5142], ["Si", 0.5004, 0.3322, 0.5153], ["Si", 0.6677, 0.6662, 0.5147], ["Si", 0.8339, 0.9996, 0.515], ["Si", 0.6666, 0.166, 0.5145], ["Si", 0.8331, 0.4985, 0.5153], ["Si", 0.9997, 0.8333, 0.5152], ["Si", 0.9999, 0.3334, 0.5149], ["C", 0.1667, 0.5, 0.5018], ["C", 0.3333, 0.8333, 0.5018], ["C", 0.1667, 1.0, 0.5018], ["C", 0.3333, 0.3333, 0.5018], ["C", 0.5, 0.6667, 0.5018], ["C", 0.5, 0.1667, 0.5018], ["C", 0.6667, 0.5, 0.5018], ["C", 0.8333, 0.8333, 0.5018], ["C", 0.6667, 1.0, 0.5018], ["C", 0.8333, 0.3333, 0.5018], ["C", 0.0, 0.6667, 0.5018], ["C", 0.0, 0.1667, 0.5018], ["Si", 0.1667, 0.5, 0.4626], ["Si", 0.3333, 0.8333, 0.4626], ["Si", 0.1667, 1.0, 0.4626], ["Si", 0.3333, 0.3333, 0.4626], ["Si", 0.5, 0.6667, 0.4626], ["Si", 0.5, 0.1667, 0.4626], ["Si", 0.6667, 0.5, 0.4626], ["Si", 0.8333, 0.8333, 0.4626], ["Si", 0.6667, 1.0, 0.4626], ["Si", 0.8333, 0.3333, 0.4626], ["Si", 0.0, 0.6667, 0.4626], ["Si", 0.0, 0.1667, 0.4626], ["C", 0.1667, 0.6667, 0.4496], ["C", 0.3333, 0.0, 0.4496], ["C", 0.1667, 0.1667, 0.4496], ["C", 0.3333, 0.5, 0.4496], ["C", 0.5, 0.8333, 0.4496], ["C", 0.5, 0.3333, 0.4496], ["C", 0.6667, 0.6667, 0.4496], ["C", 0.8333, 0.0, 0.4496], ["C", 0.6667, 0.1667, 0.4496], ["C", 0.8333, 0.5, 0.4496], ["C", 0.0, 0.8333, 0.4496], ["C", 0.0, 0.3333, 0.4496], ["Si", 0.1667, 0.6667, 0.4105], ["Si", 0.3333, 0.0, 0.4105], ["Si", 0.1667, 0.1667, 0.4105], ["Si", 0.3333, 0.5, 0.4105], ["Si", 0.5, 0.8333, 0.4105], ["Si", 0.5, 0.3333, 0.4105], ["Si", 0.6667, 0.6667, 0.4105], ["Si", 0.8333, 0.0, 0.4105], ["Si", 0.6667, 0.1667, 0.4105], ["Si", 0.8333, 0.5, 0.4105], ["Si", 0.0, 0.8333, 0.4105], ["Si", 0.0, 0.3333, 0.4105], ["C", 1.0, 0.5, 0.3976], ["C", 0.1667, 0.8333, 0.3976], ["C", 0.0, 0.0, 0.3976], ["C", 0.1667, 0.3333, 0.3976], ["C", 0.3333, 0.6667, 0.3976], ["C", 0.3333, 0.1667, 0.3976], ["C", 0.5, 0.5, 0.3976], ["C", 0.6667, 0.8333, 0.3976], ["C", 0.5, 1.0, 0.3976], ["C", 0.6667, 0.3333, 0.3976], ["C", 0.8333, 0.6667, 0.3976], ["C", 0.8333, 0.1667, 0.3976], ["Si", 1.0, 0.5, 0.3585], ["Si", 0.1667, 0.8333, 0.3585], ["Si", 0.0, 0.0, 0.3585], ["Si", 0.1667, 0.3333, 0.3585], ["Si", 0.3333, 0.6667, 0.3585], ["Si", 0.3333, 0.1667, 0.3585], ["Si", 0.5, 0.5, 0.3585], ["Si", 0.6667, 0.8333, 0.3585], ["Si", 0.5, 1.0, 0.3585], ["Si", 0.6667, 0.3333, 0.3585], ["Si", 0.8333, 0.6667, 0.3585], ["Si", 0.8333, 0.1667, 0.3585], ["C", 0.1667, 0.6667, 0.3454], ["C", 0.3333, 0.0, 0.3454], ["C", 0.1667, 0.1667, 0.3454], ["C", 0.3333, 0.5, 0.3454], ["C", 0.5, 0.8333, 0.3454], ["C", 0.5, 0.3333, 0.3454], ["C", 0.6667, 0.6667, 0.3454], ["C", 0.8333, 0.0, 0.3454], ["C", 0.6667, 0.1667, 0.3454], ["C", 0.8333, 0.5, 0.3454], ["C", 0.0, 0.8333, 0.3454], ["C", 0.0, 0.3333, 0.3454], ["H", 0.1667, 0.6667, 0.3233], ["H", 0.3333, 0.0, 0.3233], ["H", 0.1667, 0.1667, 0.3233], ["H", 0.3333, 0.5, 0.3233], ["H", 0.5, 0.8333, 0.3233], ["H", 0.5, 0.3333, 0.3233], ["H", 0.6667, 0.6667, 0.3233], ["H", 0.8333, 0.0, 0.3233], ["H", 0.6667, 0.1667, 0.3233], ["H", 0.8333, 0.5, 0.3233], ["H", 0.0, 0.8333, 0.3233], ["H", 0.0, 0.3333, 0.3233], ["Si", 0.0002, 0.5072, 0.9989], ["Si", 0.1631, 0.837, 0.0001], ["Si", 0.0015, 0.0099, 0.9988], ["Si", 0.1656, 0.3358, 0.001], ["Si", 0.3347, 0.6664, 0.9999], ["Si", 0.3339, 0.1678, 0.9993], ["Si", 0.4983, 0.5003, 0.9997], ["Si", 0.6698, 0.8359, 0.9973], ["Si", 0.5009, 0.0032, 0.0006], ["Si", 0.6651, 0.3363, 0.0025], ["Si", 0.8288, 0.6658, 0.0006], ["Si", 0.8304, 0.1712, 0.0004], ["C", 0.1682, 0.6707, 0.012], ["C", 0.332, 0.0009, 0.0125], ["C", 0.1688, 0.1697, 0.0131], ["C", 0.3335, 0.5011, 0.0134], ["C", 0.5021, 0.835, 0.0116], ["C", 0.4975, 0.3346, 0.0132], ["C", 0.6645, 0.6682, 0.0123], ["C", 0.8324, 0.0034, 0.012], ["C", 0.6652, 0.1695, 0.0141], ["C", 0.8341, 0.5027, 0.0135], ["C", 0.996, 0.8372, 0.0122], ["C", 0.9986, 0.3386, 0.0123], ["Si", 0.1669, 0.6671, 0.0517], ["Si", 0.3328, 0.0, 0.0519], ["Si", 0.1673, 0.1669, 0.0519], ["Si", 0.3337, 0.5, 0.0521], ["Si", 0.5008, 0.8334, 0.0514], ["Si", 0.4987, 0.3333, 0.0522], ["Si", 0.6662, 0.6673, 0.0517], ["Si", 0.8328, 1.0, 0.0514], ["Si", 0.6665, 0.1669, 0.0526], ["Si", 0.834, 0.5004, 0.0524], ["Si", 0.999, 0.8344, 0.0517], ["Si", 0.9994, 0.3346, 0.0518], ["C", 0.1667, 0.5, 0.065], ["C", 0.3333, 0.8333, 0.065], ["C", 0.1667, 1.0, 0.065], ["C", 0.3333, 0.3333, 0.065], ["C", 0.5, 0.6667, 0.065], ["C", 0.5, 0.1667, 0.065], ["C", 0.6667, 0.5, 0.065], ["C", 0.8333, 0.8333, 0.065], ["C", 0.6667, 1.0, 0.065], ["C", 0.8333, 0.3333, 0.065], ["C", 0.0, 0.6667, 0.065], ["C", 0.0, 0.1667, 0.065], ["Si", 0.1667, 0.5, 0.1041], ["Si", 0.3333, 0.8333, 0.1041], ["Si", 0.1667, 1.0, 0.1041], ["Si", 0.3333, 0.3333, 0.1041], ["Si", 0.5, 0.6667, 0.1041], ["Si", 0.5, 0.1667, 0.1041], ["Si", 0.6667, 0.5, 0.1041], ["Si", 0.8333, 0.8333, 0.1041], ["Si", 0.6667, 1.0, 0.1041], ["Si", 0.8333, 0.3333, 0.1041], ["Si", 0.0, 0.6667, 0.1041], ["Si", 0.0, 0.1667, 0.1041], ["C", 0.1667, 0.6667, 0.1172], ["C", 0.3333, 0.0, 0.1172], ["C", 0.1667, 0.1667, 0.1172], ["C", 0.3333, 0.5, 0.1172], ["C", 0.5, 0.8333, 0.1172], ["C", 0.5, 0.3333, 0.1172], ["C", 0.6667, 0.6667, 0.1172], ["C", 0.8333, 0.0, 0.1172], ["C", 0.6667, 0.1667, 0.1172], ["C", 0.8333, 0.5, 0.1172], ["C", 0.0, 0.8333, 0.1172], ["C", 0.0, 0.3333, 0.1172], ["Si", 0.1667, 0.6667, 0.1562], ["Si", 0.3333, 0.0, 0.1562], ["Si", 0.1667, 0.1667, 0.1562], ["Si", 0.3333, 0.5, 0.1562], ["Si", 0.5, 0.8333, 0.1562], ["Si", 0.5, 0.3333, 0.1562], ["Si", 0.6667, 0.6667, 0.1562], ["Si", 0.8333, 0.0, 0.1562], ["Si", 0.6667, 0.1667, 0.1562], ["Si", 0.8333, 0.5, 0.1562], ["Si", 0.0, 0.8333, 0.1562], ["Si", 0.0, 0.3333, 0.1562], ["C", 1.0, 0.5, 0.1691], ["C", 0.1667, 0.8333, 0.1691], ["C", 0.0, 0.0, 0.1691], ["C", 0.1667, 0.3333, 0.1691], ["C", 0.3333, 0.6667, 0.1691], ["C", 0.3333, 0.1667, 0.1691], ["C", 0.5, 0.5, 0.1691], ["C", 0.6667, 0.8333, 0.1691], ["C", 0.5, 1.0, 0.1691], ["C", 0.6667, 0.3333, 0.1691], ["C", 0.8333, 0.6667, 0.1691], ["C", 0.8333, 0.1667, 0.1691], ["Si", 1.0, 0.5, 0.2083], ["Si", 0.1667, 0.8333, 0.2083], ["Si", 0.0, 0.0, 0.2083], ["Si", 0.1667, 0.3333, 0.2083], ["Si", 0.3333, 0.6667, 0.2083], ["Si", 0.3333, 0.1667, 0.2083], ["Si", 0.5, 0.5, 0.2083], ["Si", 0.6667, 0.8333, 0.2083], ["Si", 0.5, 1.0, 0.2083], ["Si", 0.6667, 0.3333, 0.2083], ["Si", 0.8333, 0.6667, 0.2083], ["Si", 0.8333, 0.1667, 0.2083], ["C", 0.1667, 0.6667, 0.2213], ["C", 0.3333, 0.0, 0.2213], ["C", 0.1667, 0.1667, 0.2213], ["C", 0.3333, 0.5, 0.2213], ["C", 0.5, 0.8333, 0.2213], ["C", 0.5, 0.3333, 0.2213], ["C", 0.6667, 0.6667, 0.2213], ["C", 0.8333, 0.0, 0.2213], ["C", 0.6667, 0.1667, 0.2213], ["C", 0.8333, 0.5, 0.2213], ["C", 0.0, 0.8333, 0.2213], ["C", 0.0, 0.3333, 0.2213], ["H", 0.1667, 0.6667, 0.2435], ["H", 0.3333, 0.0, 0.2435], ["H", 0.1667, 0.1667, 0.2435], ["H", 0.3333, 0.5, 0.2435], ["H", 0.5, 0.8333, 0.2435], ["H", 0.5, 0.3333, 0.2435], ["H", 0.6667, 0.6667, 0.2435], ["H", 0.8333, 0.0, 0.2435], ["H", 0.6667, 0.1667, 0.2435], ["H", 0.8333, 0.5, 0.2435], ["H", 0.0, 0.8333, 0.2435], ["H", 0.0, 0.3333, 0.2435], ["O", 0.1449, 0.8695, 0.7604], ["O", 0.4101, 0.7331, 0.9128], ["O", 0.6708, 0.2909, 0.6016], ["O", 0.0051, 0.9989, 0.6026], ["Nb", 0.4106, 0.5827, 0.9363], ["O", 0.4979, 0.5018, 0.5992], ["O", 0.3967, 0.5916, 0.6445], ["O", 0.0409, 0.9538, 0.8688], ["Nb", 0.1077, 0.1978, 0.9377], ["Nb", 0.1898, 0.5167, 0.6274], ["Nb", 0.706, 0.9392, 0.8501], ["O", 0.5144, 0.0216, 0.7532], ["O", 0.4235, 0.9146, 0.7054], ["Ge", 0.4504, 0.073, 0.7233], ["Nb", 0.9085, 0.1494, 0.7121], ["O", 0.6969, 0.2862, 0.9213], ["O", 0.857, 0.2569, 0.6915], ["O", 0.3804, 0.4072, 0.6829], ["O", 0.4473, 0.9749, 0.8097], ["O", 0.7149, 0.9702, 0.7773], ["O", 0.1491, 0.6554, 0.6427], ["O", 0.6806, 0.8328, 0.963], ["O", 0.1079, 0.4935, 0.7594], ["O", 0.1154, 0.2491, 0.7077], ["Nb", 0.6723, 0.1268, 0.6229], ["O", 0.4223, 0.0247, 0.9179], ["O", 0.2088, 0.7096, 0.7925], ["O", 0.9138, 0.8361, 0.9266], ["O", 0.0188, 0.5135, 0.6022], ["O", 0.0094, 0.1483, 0.7985], ["O", 0.4831, 0.3251, 0.9197], ["O", 0.2, 0.1136, 0.9158], ["Nb", 0.7491, 0.8377, 0.9229], ["O", 0.8311, 0.1673, 0.6003], ["O", 0.8971, 0.2339, 0.746], ["O", 0.7405, 0.7729, 0.6852], ["O", 0.6509, 0.8179, 0.5991], ["O", 0.4998, 0.4982, 0.9652], ["O", 0.6132, 0.632, 0.9211], ["Nb", 0.7384, 0.3655, 0.6843], ["O", 0.5871, 0.2306, 0.7091], ["O", 0.864, 0.7706, 0.7776], ["Nb", 0.3234, 0.7949, 0.8292], ["Nb", 0.1702, 0.9895, 0.8448], ["O", 0.2778, 0.4183, 0.9214], ["O", 0.7614, 0.8843, 0.8832], ["O", 0.3805, 0.6661, 0.8157], ["O", 0.2893, 0.0799, 0.7218], ["O", 0.2713, 0.1678, 0.7742], ["O", 0.3512, 0.663, 0.5996], ["O", 0.8196, 0.6439, 0.9664], ["O", 0.716, 0.9652, 0.72], ["O", 0.3341, 0.1649, 0.9652], ["O", 0.3005, 0.9803, 0.6483], ["Nb", 0.9942, 0.6869, 0.9422], ["O", 0.0426, 0.9355, 0.8091], ["O", 0.8349, 0.5571, 0.9182], ["O", 0.7266, 0.097, 0.8268], ["Nb", 0.8986, 0.409, 0.7566], ["O", 0.1709, 0.3709, 0.6007], ["Ge", 0.1669, 0.0393, 0.7491], ["Nb", 0.2838, 0.5857, 0.7799], ["O", 0.0012, 0.5403, 0.9645], ["O", 0.7592, 0.861, 0.8223], ["O", 0.8698, 0.5166, 0.6563], ["O", 0.4332, 0.707, 0.756], ["O", 0.9687, 0.1865, 0.918], ["O", 0.9933, 0.0197, 0.7485], ["O", 0.8477, 0.6469, 0.601], ["Nb", 0.8822, 0.9491, 0.787], ["O", 0.1369, 0.8318, 0.9663], ["O", 0.2464, 0.6905, 0.8651], ["O", 0.5121, 0.8624, 0.8546], ["O", 0.4875, 0.6863, 0.7014], ["O", 0.9227, 0.5609, 0.7829], ["O", 0.3389, 0.6461, 0.9662], ["Nb", 0.523, 0.8381, 0.7245], ["O", 0.1808, 0.1587, 0.6527], ["O", 0.1428, 0.7496, 0.9133], ["O", 0.3233, 0.1484, 0.6011], ["O", 0.6839, 0.9924, 0.9195], ["Ge", 0.1997, 0.2292, 0.8002], ["O", 0.8534, 0.4542, 0.7234], ["Nb", 0.6635, 0.1219, 0.94], ["O", 0.926, 0.0379, 0.6792], ["Nb", 0.6318, 0.0788, 0.7908], ["O", 0.1461, 0.8307, 0.6022], ["O", 0.7151, 0.9888, 0.6435], ["O", 0.6542, 0.6774, 0.6407], ["Ge", 0.518, 0.6579, 0.6153], ["O", 0.9808, 0.8321, 0.6457], ["Nb", 0.6586, 0.4475, 0.937], ["Nb", 0.9782, 0.6605, 0.6299], ["O", 0.6498, 0.4863, 0.6845], ["O", 0.3185, 0.9558, 0.8635], ["Nb", 0.5508, 0.5867, 0.6753], ["O", 0.1299, 0.7926, 0.8289], ["O", 0.2497, 0.1887, 0.8318], ["O", 0.7271, 0.2719, 0.7806], ["O", 0.6593, 0.342, 0.9686], ["Ge", 0.3616, 0.1408, 0.9294], ["Nb", 0.3143, 0.8219, 0.8941], ["Nb", 0.191, 0.0203, 0.6286], ["O", 0.2746, 0.4121, 0.7919], ["Ge", 0.1992, 0.2918, 0.6751], ["O", 0.1287, 0.3892, 0.6573], ["Nb", 0.0379, 0.7596, 0.7906], ["Nb", 0.8237, 0.8912, 0.6551], ["O", 0.6626, 0.2316, 0.6555], ["O", 0.5139, 0.0188, 0.9671], ["O", 0.1604, 0.3361, 0.9677], ["O", 0.5162, 0.999, 0.6007], ["O", 0.8139, 0.1779, 0.9668], ["O", 0.0109, 0.0407, 0.9653]]}, "definitions": "The barrier for holes is the channel's valence edge less the insulator's, and that for electrons is the insulator's conduction edge less the channel's. By our own rule, the glass's valence edge passes over one filled level for every 20 anions, which in oxides usually puts it 0.2 to 0.7 eV under the highest, and with nitrogen can put it further. Its conduction edge passes over up to as many empty levels that are spread over fewer than ten atoms.", "run_times": ["r²SCAN and HSE06 on the channel's crystal (8 atoms): 8 s on 16 vCPUs (Intel Xeon).", "melt, quench and vibrations of the glass with PET-MAD, 6 runs (102 atoms): 1,101 to 1,796 s each on 4 vCPUs (AMD EPYC, Intel Xeon).", "r²SCAN relaxation of the glass in the DFT code, 6 runs (102 atoms): 315 to 978 s each on 16 vCPUs (AMD EPYC, Intel Xeon).", "levels of the glass in the DFT code, once with HSE06 and twice with dielectric-dependent PBE0, 6 runs (102 atoms): 487 to 1,802 s each on 16 vCPUs (Intel Xeon).", "melt and quench of the insulator on the channel with PET-MAD, 10 runs (282 atoms): 559 to 1,626 s each on 16 vCPUs (AMD EPYC, Intel Xeon).", "r²SCAN relaxation of the stack in the DFT code, 10 runs (378 atoms): 325 to 1,506 s each on 16 vCPUs (Intel Xeon)."]}